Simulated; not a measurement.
{"subject": "A step of wet etching: the Si–C bond of Si(OH)₂F–CH₂SiH₃, attacked in water by H₂O₂, as an oxidant, with 3 further water molecules", "context": "The cluster is a free molecule that stands for one site of SiC or SiCO, with no lattice to hold it. The etchant is met in peroxide baths. Clusters and etchants are crossed systematically, so this needn't be a workable etch, and one step's rate isn't a film's etch rate.", "cluster_smiles": "O[Si:1](O)(F)[CH2:2][SiH3]", "etchant_smiles": "[OH:3][OH:4]", "numbered_atoms": "1 is the centre, 2 leaves it, and 3 or an atom like it attacks, and parts from 4. Protons on N, O, S and halogens are free to move, so the names are of the starting forms.", "total_charge": 0, "method": {"search": "A learned potential (OrbMol-v2), with a correction for the solvent that we fitted to DFT, searched at random for the complexes, intermediates and saddles, with protons passing directly or by way of the other molecules. It kept only paths on which the named etchant breaks the named bond, though a water may bind the centre too, and which leave the cluster's other bonds whole. So an attack by another of the molecules, on another bond or on a capping group may be faster. Most of that search ran on a quicker network that we taught to copy the potential, which then refined the lowest. All structures are closed shells, so no path by way of radicals, or of the solid's own electrons and holes, was searched.", "structures_and_vibrations": "B3LYP-D4 in PySCF, in a C-PCM continuum of water with SMD's radii (but at least 2 Å for metals), then converged the lowest candidates, followed each saddle downhill to both its ends by relaxations in short steps, and gave the vibrations, by differences of its forces. Its basis is def2-SVP on H to F, and def2-TZVP on heavier atoms without the main groups' f functions, with diffuse functions on N, chalcogens and halogens. Every structure, vibration and energy here is from DFT or beyond. ", "energies": "Final energies are single points by PySCF, in the def2-TZVPD basis with density fitting, in SMD's continuum of water at 25 °C, with SMD18's radii for Br and I and at least 2 Å for each metal. Elements past Kr have def2's scalar-relativistic core potentials, and there is no other relativity, no spin–orbit coupling and no counterpoise correction. The second continuum is C-PCM, with 1.2 times the van der Waals radii (1.32 Å for H, and at least 2.4 Å for metals) and no surface tensions. The values in a vacuum are on the same structures. There most ions with two or more negative charges don't bind their last electrons, which only the basis holds in. CCSD(T) is a composite estimate of its basis limit in a vacuum, with ωB97M-V's solvation energy added: Hartree–Fock in quadruple zeta, MP2's correlation extrapolated from triple and quadruple zeta (both by PySCF), and Psi4's DLPNO-CCSD(T) less its local MP2 in triple zeta, with its normal cut-offs, but for a tight one on pairs and looser ones on triples. The bases are jun-cc-pV(n+d)Z for H, B to F and Al to Cl, cc-pwCVnZ for the d block, and aug-cc-pwCVnZ less its highest diffuse shell for the heavier p block, with core potentials from Cu on. The d block's outer cores and the heavier p block's d shells are correlated, and other cores are frozen. On 14 small reactions of ours, the local approximation was 0.014 eV (0.6% of their mean size) from canonical CCSD(T) on average, and at most 0.04 eV (3%), and bound every complex a little too weakly.", "charges_and_bond_orders": "Charges, Wiberg's bond orders (both in intrinsic atomic orbitals) and frontier levels are ωB97M-V's in SMD. Atoms are numbered by their lines in that point's own structure, and angles are in degrees.", "free_energies": "A free energy adds to each method's energy the zero-point and thermal terms of a rigid rotor and harmonic oscillator, with Grimme's free-rotor entropy for soft modes, at 1 mol/L. Each state is the lowest arrangement that was found for it, with no symmetry number or entropy of conformers, so values are for one bond. Changes of conformer and of hydrogen bonds, the moves of protons away from an intermediate's centre or within the reactants' and products' complexes, and a metal's uptake of water are all taken to be fast.", "barriers_and_rates": "The barrier is the largest rise in free energy along the path, from the separate reactants, their complex, or any intermediate that is reached before that rise's top. B3LYP-D4, with estimated thermal terms, judges which minima off the path are so reached. But where such a minimum seemed deep enough to raise the barrier, and its way in lay within about 30 kJ/mol of that top, ωB97M-V at 25 °C settles it for all methods. Every method's barrier is along the path that is lowest by ωB97M-V, which needn't be its own lowest. Rates are Eyring's, with no tunnelling or recrossing. The continuum is that of pure water at 25 °C at every temperature, which is a rough stand-in for a hot or concentrated bath, and its own entropy is counted in the energy. Bringing molecules together costs a gas's entropy here, so a barrier from the separate reactants probably grows too fast with temperature, by roughly 15 kJ/mol in 100 K, and these rates give no reliable activation energy."}, "known_errors": "These calculations missed their check against measurements, in every method. On 31 measured rates of molecules in water, ωB97M-V's barriers are 13 kJ/mol (17%) off on average, which is over a hundredfold in rate. It orders 49 of 53 clearly different pairs of molecules' rates rightly, but its differences are about as far off as the measured ones are large. Against 19 etch rates of Si, Ge and their compounds, each taken as one site's barrier, it's 27 kJ/mol (30%) off, and orders only 16 of 21 clear pairs rightly, so it doesn't predict selectivities. Its 22 activation energies are 30 kJ/mol (51%) too low on average. No molecule tested an oxidation, fluoride's attack on Si, or any bond of Si or Ge but Si–O, and nothing tested HfO₂, ZrO₂, a low-k film or any III–V compound but AlN. In our oxidations by peroxides, ωB97M-V is on average 14 kJ/mol (about 12% of the barrier) above CCSD(T) at 100 highest saddles whose O–O is over 1.7 Å, by up to 49, but on average level with it at 292 shorter ones. So a barrier with a long O–O is probably too high, and its choice between two mechanisms with unlike O–O lengths is unreliable. The products' complex is the lowest oxidised form that was found, which may lie further steps beyond the last saddle. In our own tests, three new searches in place of the one, with an earlier and less thorough way of following them up, moved 102 barriers by 4 kJ/mol (6%) on average, 13 of them by over 10, and by at most 26. Converging and vibrating the structures again in a triple-zeta basis on every atom moved 21 smaller cases' barriers by 1.2 kJ/mol (1.4%) on average, and by at most 4. The forces leave out the grid's response. Adding it, on a finer grid, moved 34 structures' free energies by 0.3 kJ/mol on average (0.4% of a typical barrier), and by at most 3.", "separate_reactants": {"about": "The zero of every level is the cluster alone at 1 mol/L, and the etchant together with its waters at 1 mol/L, each in the continuum.", "cluster": {"centre": "Si2", "centre's_charge": 1.91, "centre's_neighbours": [{"atoms": "Si2–C5", "group": "CH₂(Si), which leaves", "length_ang": 1.829, "bond_order": 0.81, "charge": -1.15}, {"atoms": "Si2–O1", "group": "OH", "length_ang": 1.635, "bond_order": 0.77, "charge": -0.91, "hydrogen_bonds_accepted": 0, "angle_from_the_leaving_atom": 110}, {"atoms": "Si2–O3", "group": "OH", "length_ang": 1.635, "bond_order": 0.77, "charge": -0.91, "hydrogen_bonds_accepted": 0, "angle_from_the_leaving_atom": 109}, {"atoms": "Si2–F4", "group": "F", "length_ang": 1.624, "bond_order": 0.62, "charge": -0.59, "hydrogen_bonds_accepted": 0, "angle_from_the_leaving_atom": 110}], "highest_filled_eV": -11.272, "lowest_empty_eV": 0.721}, "etchant_with_its_waters": {"molecules": "H₂O₂ + 3 H₂O", "highest_filled_eV": -10.452}}, "mechanism": "oxidation in several steps", "lowest_path_found": [{"point": "the reactants' complex", "molecules": "Si₂CH₇O₂F + H₂O₂ + 3 H₂O", "free_energy_at_25_C_kJ_per_mol": {"ωB97M-V": 22.5, "PBE0-D3(BJ)": 17.5, "r²SCAN-D4": 14.4, "LC-ωPBE-D3(BJ)": 25.1, "ωB97M-V in C-PCM": 21.5}, "energy_without_thermal_terms_by_ωB97M-V_kJ_per_mol": -42.6, "centre": "Si2", "centre's_charge": 1.89, "centre's_neighbours": [{"atoms": "Si2–C5", "group": "CH₂(Si), which leaves", "length_ang": 1.832, "bond_order": 0.81, "charge": -1.14}, {"atoms": "Si2–O1", "group": "OH", "length_ang": 1.639, "bond_order": 0.76, "charge": -0.9, "hydrogen_bonds_accepted": 1, "angle_from_the_leaving_atom": 110}, {"atoms": "Si2–O3", "group": "OH", "length_ang": 1.632, "bond_order": 0.79, "charge": -0.9, "hydrogen_bonds_accepted": 1, "angle_from_the_leaving_atom": 111}, {"atoms": "Si2–F4", "group": "F", "length_ang": 1.625, "bond_order": 0.61, "charge": -0.59, "hydrogen_bonds_accepted": 0, "angle_from_the_leaving_atom": 109}]}, {"point": "saddle 1", "what": "Between the two ends of its descents, Si2–O8 forms and H20 moves from O8 to O10.", "unstable_mode_per_cm": "419i", "that_mode_mostly_changes": ["O10–H20", "O8–H20"], "free_energy_at_25_C_kJ_per_mol": {"ωB97M-V": 58.9, "PBE0-D3(BJ)": 56.2, "r²SCAN-D4": 46.0, "LC-ωPBE-D3(BJ)": 58.2, "ωB97M-V in C-PCM": 59.2}, "energy_without_thermal_terms_by_ωB97M-V_kJ_per_mol": 2.7, "note": "By ωB97M-V, with the thermal terms, it lies under a neighbouring minimum, and so is no barrier from that side.", "centre": "Si2", "centre's_charge": 1.82, "centre's_neighbours": [{"atoms": "Si2–C5", "group": "CH₂(Si), which leaves", "length_ang": 1.864, "bond_order": 0.75, "charge": -1.12}, {"atoms": "Si2–O1", "group": "OH", "length_ang": 1.681, "bond_order": 0.7, "charge": -0.87, "hydrogen_bonds_accepted": 1, "angle_from_the_leaving_atom": 119}, {"atoms": "Si2–O3", "group": "OH", "length_ang": 1.677, "bond_order": 0.7, "charge": -0.9, "hydrogen_bonds_accepted": 0, "angle_from_the_leaving_atom": 121}, {"atoms": "Si2–F4", "group": "F", "length_ang": 1.704, "bond_order": 0.51, "charge": -0.65, "hydrogen_bonds_accepted": 0, "angle_from_the_leaving_atom": 96}, {"atoms": "Si2–O8", "group": "OH(O)", "length_ang": 1.947, "bond_order": 0.36, "charge": -0.44, "hydrogen_bonds_accepted": 0, "angle_from_the_leaving_atom": 86}], "other_changing_bonds": [{"atoms": "O8–H20", "length_ang": 1.187, "bond_order": 0.44}, {"atoms": "O10–H20", "length_ang": 1.227, "bond_order": 0.4}]}, {"point": "intermediate 1", "what": "an adduct", "molecules": "Si₂CH₈O₄F⁻ + H₃O⁺ + 2 H₂O", "free_energy_at_25_C_kJ_per_mol": {"ωB97M-V": 68.0, "PBE0-D3(BJ)": 65.3, "r²SCAN-D4": 53.6, "LC-ωPBE-D3(BJ)": 69.0, "ωB97M-V in C-PCM": 70.9}, "energy_without_thermal_terms_by_ωB97M-V_kJ_per_mol": -2.9, "centre": "Si2", "centre's_charge": 1.82, "centre's_neighbours": [{"atoms": "Si2–C5", "group": "CH₂(Si), which leaves", "length_ang": 1.871, "bond_order": 0.75, "charge": -1.12}, {"atoms": "Si2–O1", "group": "OH", "length_ang": 1.698, "bond_order": 0.66, "charge": -0.87, "hydrogen_bonds_accepted": 1, "angle_from_the_leaving_atom": 119}, {"atoms": "Si2–O3", "group": "OH", "length_ang": 1.688, "bond_order": 0.69, "charge": -0.87, "hydrogen_bonds_accepted": 1, "angle_from_the_leaving_atom": 121}, {"atoms": "Si2–F4", "group": "F", "length_ang": 1.728, "bond_order": 0.49, "charge": -0.66, "hydrogen_bonds_accepted": 0, "angle_from_the_leaving_atom": 94}, {"atoms": "Si2–O8", "group": "O(O)", "length_ang": 1.867, "bond_order": 0.44, "charge": -0.5, "hydrogen_bonds_accepted": 1, "angle_from_the_leaving_atom": 94}]}, {"point": "saddle 2", "what": "Between the two ends of its descents, C5–O8 forms, Si2–C5 breaks, O7–O8 breaks and H24 moves from O10 to O7.", "unstable_mode_per_cm": "531i", "that_mode_mostly_changes": ["O7–O8", "C5–O8"], "free_energy_at_25_C_kJ_per_mol": {"ωB97M-V": 143.9, "PBE0-D3(BJ)": 128.8, "r²SCAN-D4": 90.6, "LC-ωPBE-D3(BJ)": 167.9, "ωB97M-V in C-PCM": 144.1}, "energy_without_thermal_terms_by_ωB97M-V_kJ_per_mol": 84.4, "centre": "Si2", "centre's_charge": 1.89, "centre's_neighbours": [{"atoms": "Si2–C5", "group": "CH₂(Si), which leaves", "length_ang": 1.979, "bond_order": 0.52, "charge": -1.0}, {"atoms": "Si2–O1", "group": "OH", "length_ang": 1.666, "bond_order": 0.73, "charge": -0.91, "hydrogen_bonds_accepted": 0, "angle_from_the_leaving_atom": 124}, {"atoms": "Si2–O3", "group": "OH", "length_ang": 1.678, "bond_order": 0.69, "charge": -0.88, "hydrogen_bonds_accepted": 1, "angle_from_the_leaving_atom": 119}, {"atoms": "Si2–F4", "group": "F", "length_ang": 1.681, "bond_order": 0.52, "charge": -0.64, "hydrogen_bonds_accepted": 0, "angle_from_the_leaving_atom": 91}, {"atoms": "Si2–O8", "group": "O(O)", "length_ang": 1.734, "bond_order": 0.53, "charge": -0.5, "hydrogen_bonds_accepted": 0, "angle_from_the_leaving_atom": 70}], "other_changing_bonds": [{"atoms": "C5–O8", "length_ang": 2.143, "bond_order": 0.3}, {"atoms": "O7–O8", "length_ang": 1.744, "bond_order": 0.61}, {"atoms": "O7–H24", "length_ang": 1.024, "bond_order": 0.66}, {"atoms": "O10–H24", "length_ang": 1.559, "bond_order": 0.18}]}, {"point": "the products' complex", "molecules": "Si₂CH₇O₃F + 4 H₂O", "free_energy_at_25_C_kJ_per_mol": {"ωB97M-V": -292.5, "PBE0-D3(BJ)": -292.4, "r²SCAN-D4": -296.4, "LC-ωPBE-D3(BJ)": -289.5, "ωB97M-V in C-PCM": -295.5}, "energy_without_thermal_terms_by_ωB97M-V_kJ_per_mol": -355.3, "centre": "Si2", "centre's_charge": 1.99, "centre's_neighbours": [{"atoms": "Si2–C5", "group": "CH₂(O)(Si), which leaves", "length_ang": 2.75, "bond_order": 0, "charge": -0.43}, {"atoms": "Si2–O1", "group": "OH", "length_ang": 1.612, "bond_order": 0.8, "charge": -0.94, "hydrogen_bonds_accepted": 0}, {"atoms": "Si2–O3", "group": "OH", "length_ang": 1.613, "bond_order": 0.8, "charge": -0.94, "hydrogen_bonds_accepted": 0}, {"atoms": "Si2–F4", "group": "F", "length_ang": 1.611, "bond_order": 0.62, "charge": -0.59, "hydrogen_bonds_accepted": 0}, {"atoms": "Si2–O7", "group": "O(C)", "length_ang": 1.637, "bond_order": 0.7, "charge": -0.74, "hydrogen_bonds_accepted": 1}]}], "barrier": {"at_25_C_kJ_per_mol": {"ωB97M-V": 143.9, "PBE0-D3(BJ)": 128.8, "r²SCAN-D4": 90.6, "LC-ωPBE-D3(BJ)": 167.9, "ωB97M-V in C-PCM": 144.1}, "range_over_the_methods_kJ_per_mol": 77.3, "that_range_as_percent_of_ωB97M-V's_barrier": 54, "by_ωB97M-V_it_runs": "from the separate reactants to saddle 2", "its_parts_by_ωB97M-V_kJ_per_mol": {"energy_in_a_vacuum": 42.1, "the_continuum": 42.3, "zero_point_energy": 4.2, "thermal_enthalpy": -2.2, "minus_T_times_entropy": 57.5}, "the_same_rise_by_the_structures'_B3LYP-D4_kJ_per_mol": 127.8}, "rates": [{"celsius": 25, "barrier_by_ωB97M-V_kJ_per_mol": 143.9, "log10_of_the_rate_per_second_with_1_mol_per_L_of_etchant": {"ωB97M-V": -12.4, "PBE0-D3(BJ)": -9.8, "r²SCAN-D4": -3.1, "LC-ωPBE-D3(BJ)": -16.6, "ωB97M-V in C-PCM": -12.5}, "log10_of_the_dilute_rate_constant_from_the_separate_reactants_by_ωB97M-V_L_per_mol_s": -12.4}, {"celsius": 80, "barrier_by_ωB97M-V_kJ_per_mol": 155.0, "log10_of_the_rate_per_second_with_1_mol_per_L_of_etchant": {"ωB97M-V": -10.1, "PBE0-D3(BJ)": -7.8, "r²SCAN-D4": -2.2, "LC-ωPBE-D3(BJ)": -13.6, "ωB97M-V in C-PCM": -10.1}}], "net_reaction": {"about": "That bond's reaction with the neutral reagent, between separate molecules in the continuum with no explicit water, each at 1 mol/L but for water, which is pure. The path's own products may differ from these, as by taking up water. Against eight measured equilibria, ωB97M-V's net reactions are 28 kJ/mol (109%) too favourable for the four in which HF replaces a borate's OH, and 6 (47%) off on average for the rest.", "smiles": "OO + O[Si](O)(F)C[SiH3] >> O + O[Si](O)(F)OC[SiH3]", "free_energy_at_25_C_kJ_per_mol": {"ωB97M-V": -299.1, "PBE0-D3(BJ)": -292.4, "r²SCAN-D4": -296.7, "LC-ωPBE-D3(BJ)": -296.1, "CCSD(T)": -308.5, "ωB97M-V in C-PCM": -300.7}, "energy_without_thermal_terms_by_ωB97M-V_kJ_per_mol": -317.2}, "other_saddles_or_held_points": {"about": "These are the structures' own B3LYP-D4 energies, with no thermal terms, above the reactants' complex. None is on the paths above.", "list": [{"between": ["the reactants' complex", "an adduct"], "is_a_saddle": true, "energy_kJ_per_mol": 41.4, "changing_bonds_ang": ["Si–O 2.34"]}, {"between": ["the reactants' complex", "an adduct"], "is_a_saddle": true, "energy_kJ_per_mol": 91.6, "changing_bonds_ang": ["Si–O 1.84", "O–H 1.16", "O–H 1.26", "O–H 1.66"]}, {"between": ["the products' complex", "an adduct"], "is_a_saddle": true, "energy_kJ_per_mol": 127.9, "changing_bonds_ang": ["Si–C 1.97", "C–O 2.17", "O–O 1.73", "O–H 1.02", "O–H 1.56"]}, {"between": ["the reactants' complex", "the products' complex"], "is_a_saddle": true, "energy_kJ_per_mol": 139.4, "changing_bonds_ang": ["Si–C 1.97", "Si–O 1.78", "C–O 2.19", "O–O 1.71", "O–H 1.04", "O–H 1.48"]}]}, "starts_in_the_search": 7260, "series": ["Si–CH₂SiH₃, with OH or F on the centre, in which what changes is the number of F groups on the centre", "Si(OH)₂F–CH₂SiH₃ with each etchant"], "structures_ang": {"the separate cluster": ["O 1.239 -0.969 -1.337", "Si 0.697 -0.942 0.206", "O -0.572 -1.939 0.470", "F 1.916 -1.478 1.137", "C 0.239 0.766 0.675", "Si -1.131 1.597 -0.307", "H 1.563 -1.793 -1.733", "H -0.510 -2.887 0.274", "H -0.060 0.757 1.738", "H 1.142 1.397 0.601", "H -0.752 1.716 -1.737", "H -1.381 2.959 0.229", "H -2.391 0.817 -0.216"], "the reactants' complex": ["O -0.088 0.610 -1.181", "Si -1.301 -0.191 -0.424", "O -1.267 0.039 1.192", "F -2.693 0.439 -0.974", "C -1.243 -1.973 -0.846", "Si -1.053 -2.430 -2.659", "O 2.652 0.444 0.593", "O 2.477 -0.364 -0.588", "O 1.129 -0.937 2.293", "O -0.908 2.535 2.002", "O 1.075 2.652 0.114", "H 0.214 1.490 -0.833", "H -1.189 0.973 1.554", "H -0.399 -2.424 -0.295", "H -2.164 -2.448 -0.464", "H -2.125 -1.805 -3.476", "H 0.260 -1.972 -3.179", "H -1.136 -3.903 -2.825", "H 2.137 -0.066 1.288", "H 1.588 -0.084 -0.915", "H 0.230 -0.645 2.023", "H 1.212 -0.687 3.226", "H -0.570 2.604 2.908", "H -0.138 2.730 1.416", "H 1.516 3.416 -0.285", "H 1.783 1.998 0.334"], "saddle 1": ["O 0.691 -2.186 -0.238", "Si 0.683 -1.037 0.990", "O -0.059 -1.458 2.434", "F 2.236 -1.464 1.546", "C 1.094 0.736 0.587", "Si 0.807 1.946 1.985", "O -2.109 -1.633 0.752", "O -1.139 -0.601 0.461", "O -1.037 2.687 -1.976", "O -1.664 0.081 -1.794", "O 0.195 -1.485 -2.853", "H 1.486 -2.741 -0.238", "H 0.515 -1.900 3.076", "H 0.506 1.093 -0.274", "H 2.158 0.793 0.306", "H 1.231 3.317 1.591", "H 1.581 1.565 3.196", "H -0.630 2.008 2.360", "H -1.824 -1.875 1.660", "H -1.403 -0.261 -0.645", "H -1.014 3.077 -1.087", "H -0.141 -2.252 -3.341", "H -1.416 1.043 -1.887", "H -0.140 2.819 -2.321", "H 0.407 -1.823 -1.948", "H -1.015 -0.448 -2.342"], "intermediate 1": ["O 0.752 -1.095 -0.466", "Si 0.621 0.101 0.732", "O 0.833 1.729 0.338", "F 2.299 -0.059 1.113", "C 0.063 -0.405 2.444", "Si 0.187 -2.229 2.833", "O -1.893 -0.826 0.125", "O -1.110 0.386 0.095", "O 0.129 3.220 -1.847", "O -1.421 1.202 -2.243", "O 0.121 -0.673 -3.101", "H 1.581 -1.596 -0.432", "H 1.723 2.045 0.556", "H -0.974 -0.089 2.636", "H 0.709 0.114 3.174", "H -0.152 -2.495 4.258", "H 1.565 -2.740 2.601", "H -0.738 -3.039 1.999", "H -1.337 -1.450 -0.383", "H -1.339 0.884 -1.236", "H -0.323 4.037 -1.583", "H -0.339 -1.451 -3.455", "H -0.876 2.064 -2.245", "H 0.406 2.782 -1.003", "H 0.379 -0.916 -2.175", "H -0.865 0.499 -2.734"], "saddle 2": ["O 1.707 -2.354 0.185", "Si 1.463 -0.833 0.820", "O 0.517 -0.771 2.205", "F 2.927 -0.876 1.646", "C 1.968 0.853 -0.084", "Si 0.996 1.884 -1.304", "O -1.191 -1.393 -0.332", "O 0.190 -0.332 -0.244", "O -1.271 -1.347 -2.958", "O -2.926 0.274 0.601", "O -1.266 1.286 2.469", "H 1.027 -2.641 -0.442", "H 0.988 -0.956 3.031", "H 2.907 0.528 -0.566", "H 2.184 1.472 0.804", "H 0.704 1.152 -2.563", "H 1.819 3.071 -1.687", "H -0.262 2.412 -0.724", "H -1.258 -1.411 -1.339", "H -2.388 0.727 1.307", "H -0.659 -0.642 -3.230", "H -0.909 -2.155 -3.358", "H -3.137 0.966 -0.046", "H -1.907 -0.741 -0.001", "H -0.605 0.552 2.439", "H -1.618 1.276 3.372"], "the products' complex": ["O -1.541 -1.938 -0.710", "Si -1.516 -0.466 -1.368", "O -0.435 -0.220 -2.541", "F -2.935 -0.273 -2.104", "C -1.191 2.061 -0.334", "Si 0.585 2.534 0.123", "O -1.409 0.638 -0.164", "O -0.106 -2.271 1.507", "O -1.417 -0.142 2.511", "O 2.274 -1.221 0.598", "O 2.100 -0.765 -2.072", "H -1.004 -2.136 0.108", "H 0.536 -0.417 -2.371", "H -1.904 2.584 0.323", "H -1.421 2.369 -1.367", "H 1.547 1.884 -0.798", "H 0.722 4.010 0.025", "H 0.871 2.099 1.513", "H -1.472 0.205 1.593", "H -0.159 -3.097 2.011", "H -0.547 -1.571 2.057", "H -0.864 0.498 2.986", "H 3.004 -1.808 0.846", "H 1.462 -1.651 0.960", "H 2.190 -0.940 -1.098", "H 2.630 0.031 -2.233"]}, "run_times": ["search by a learned potential (OrbMol-v2) plus a model of solvation (26 atoms): 637 s on 32 vCPUs (AMD EPYC).", "convergence of saddles, with the descents to their ends, by B3LYP-D4 in C-PCM water, in PySCF, 9 runs (26 atoms): 52 to 1,095 s each on 8 vCPUs (AMD EPYC, Intel Xeon).", "relaxation of the lowest candidates by B3LYP-D4 in C-PCM water, in PySCF, 3 runs (26 atoms): 391 to 464 s each on 8 vCPUs (AMD EPYC).", "vibrations by B3LYP-D4 in C-PCM water, in PySCF, 6 runs (14 to 26 atoms): 136 to 1,030 s each on 16 vCPUs (AMD EPYC).", "def2-TZVPD single points in PySCF, in four functionals in SMD water, and in ωB97M-V also in C-PCM and a vacuum, 13 runs (3 to 26 atoms): 18 to 1,220 s each on 4 vCPUs (AMD EPYC, Intel Xeon).", "search by a learned potential (OrbMol-v2) plus a model of solvation, 3 runs (13 to 14 atoms): 39 to 121 s each on 16 vCPUs (AMD EPYC).", "relaxation of the lowest candidates by B3LYP-D4 in C-PCM water, in PySCF, 5 runs (3 to 14 atoms): 17 to 253 s each on 4 vCPUs (AMD EPYC, Intel Xeon).", "vibrations by B3LYP-D4 in C-PCM water, in PySCF, 4 runs (3 to 13 atoms): 7 to 311 s each on 4 vCPUs (AMD EPYC, Intel Xeon).", "search by a learned potential (OrbMol-v2) plus a model of solvation, 2 runs (3 to 4 atoms): 10 to 60 s each on 4 vCPUs (AMD EPYC)."]}